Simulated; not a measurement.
{"material": "amorphous Al₀.₇Y₀.₃O₁.₅ on 4H-SiC", "family": "amorphous insulators on GaN and silicon carbide", "design": {"channel": "4H-SiC", "host": "Al", "guest": "Y", "share": 0.3, "nitrogen": 0}, "what": "one cell of amorphous Al₀.₇Y₀.₃O₁.₅", "formula": "Al32Y14O69", "method": "Quenched from the melt with the learned potential PET-MAD, which also gave the vibrations, and relaxed with its cell in r²SCAN (our DFT code). The gap with vibrations is from one snapshot, so its difference from the gap at rest is noisy. A gap is at Γ. It passes over one filled level for every 20 anions, and up to as many empty ones that are spread over fewer than ten atoms. Our DFT code is version 0.2.0, and VASP is version 6.6.1, in our patched build r10. PET-MAD gives forces in two ways, as the gradient of its energy and by a quicker direct prediction, which needn't agree with it. This cell was quenched with the gradient, and the glasses in the method's own check against measurements with the direct forces. The optical permittivity is from r²SCAN in VASP.", "check_against_measurements": {"summary": "Barriers for holes were compared with 18 photoemission values from three groups, mostly of simple oxides on GaN. A change of insulator within one group's values was 0.63 eV off, against 1.03 eV for predicting no change, but among the metal oxides alone it was hardly better than predicting no change. Barriers for electrons failed the same check (1.6 eV off, no better than no change), and oxynitrides, the interface's own dipole and the other properties are unchecked.", "properties": {"barrier for holes": {"bar": "missed, with an error in a change of 0.63 eV, where 0.5 was allowed and predicting no change gives 1.03", "least_change_taken_as_resolved": "0.65 eV"}}, "failed": {"barrier for electrons": "an error in a change of 1.63 eV, against a bar of 0.50 and 1.60 for predicting no change"}}, "known_limit": "Against 12 measured cases on GaN and SiC, ten of this method's conduction edges were within about 0.8 eV, as often high as low. MgO's was about 3 eV too low, and that of an oxide of Al and Ti 1.5 eV too high. So a change in the barrier for electrons between insulators was no better than predicting none.", "caveats": ["By our own rule, a cell is partly crystallised if its cations' strongest Bragg peak is over half a perfect crystal's. Glassy ones have 0.15 to 0.4 of it, and some lie between.", "The hybrid's gaps of these glasses can miss those of real films by about 2 eV either way. Silica's is 9.9 eV against a measured 8.9 (Afanas'ev and Stesmans, 2000), and MgO's barriers on GaN are 2.3 eV for holes and 0.1 for electrons, against a measured 1.2 and 2.8 (Supardan and colleagues, 2019)."], "quench_ps": 14.1, "partly_crystallised": false, "density_g_cm3": 3.671, "optical_permittivity_zz": 3.032, "gap_ev": {"r2scan": 4.265, "hse06": 5.305, "dielectric_dependent_pbe0": 6.807, "dielectric_dependent_pbe0_with_vibrations": 6.534}, "cations": {"Al": {"anions_around": 4.281, "median_bond_angstrom": 1.782}, "Y": {"anions_around": 6.571, "median_bond_angstrom": 2.317}}, "largest_force_left_ev_angstrom": 0.053, "structure_from_learned_potential": {"lattice_angstrom": [[11.304, 0.0, 0.0], [0.0, 11.304, 0.0], [0.0, 0.0, 11.304]], "sites_fractional": [["O", 0.2824, 0.804, 0.3876], ["O", 0.8385, 0.0613, 0.7312], ["O", 0.184, 0.568, 0.7509], ["O", 0.5451, 0.1568, 0.5344], ["Al", 0.1652, 0.9021, 0.3555], ["Al", 0.4897, 0.0388, 0.6467], ["Al", 0.4992, 0.2731, 0.0236], ["Al", 0.4495, 0.2821, 0.5918], ["O", 0.1907, 0.3363, 0.0458], ["Y", 0.6749, 0.4161, 0.5017], ["O", 0.5848, 0.4069, 0.0705], ["Al", 0.0922, 0.3073, 0.9333], ["Y", 0.4587, 0.8932, 0.3401], ["O", 0.8721, 0.6856, 0.288], ["Al", 0.6098, 0.3825, 0.8101], ["Y", 0.6549, 0.6365, 0.2733], ["Al", 0.9368, 0.361, 0.5419], ["O", 0.5722, 0.5633, 0.452], ["O", 0.7733, 0.8579, 0.9029], ["Al", 0.2757, 0.8002, 0.1144], ["O", 0.4131, 0.9459, 0.7626], ["Al", 0.1177, 0.1705, 0.4039], ["O", 0.6322, 0.8058, 0.356], ["Al", 0.6386, 0.0463, 0.054], ["O", 0.275, 0.4723, 0.3299], ["O", 0.7859, 0.5217, 0.1429], ["Al", 0.9729, 0.702, 0.4018], ["Y", 0.5312, 0.7866, 0.705], ["O", 0.8201, 0.2739, 0.1091], ["O", 0.9496, 0.6222, 0.75], ["O", 0.3819, 0.1519, 0.9467], ["O", 0.4767, 0.3276, 0.8755], ["O", 0.3903, 0.1629, 0.6896], ["Al", 0.0445, 0.4991, 0.7607], ["O", 0.4186, 0.6228, 0.7485], ["O", 0.717, 0.104, 0.3404], ["O", 0.0464, 0.5332, 0.1828], ["O", 0.4389, 0.3486, 0.4348], ["O", 0.0092, 0.2954, 0.4198], ["Al", 0.0365, 0.005, 0.1686], ["Al", 0.2848, 0.3275, 0.3775], ["Al", 0.3179, 0.5338, 0.675], ["O", 0.1568, 0.9, 0.2006], ["Y", 0.7322, 0.661, 0.9236], ["O", 0.3832, 0.5401, 0.0037], ["O", 0.335, 0.5808, 0.5223], ["O", 0.2347, 0.6589, 0.1753], ["O", 0.0079, 0.0968, 0.2906], ["Al", 0.449, 0.4668, 0.127], ["O", 0.734, 0.3151, 0.8624], ["Al", 0.3974, 0.9943, 0.9105], ["Al", 0.5526, 0.8264, 0.0615], ["Y", 0.182, 0.5427, 0.019], ["O", 0.4152, 0.068, 0.2717], ["O", 0.0267, 0.8494, 0.4045], ["O", 0.2236, 0.2668, 0.5039], ["O", 0.5405, 0.9644, 0.9661], ["O", 0.7502, 0.0861, 0.9521], ["Al", 0.9472, 0.8808, 0.5412], ["Al", 0.7373, 0.9904, 0.8245], ["O", 0.8461, 0.4959, 0.559], ["Y", 0.0178, 0.0694, 0.7912], ["O", 0.7085, 0.6924, 0.706], ["Al", 0.7178, 0.3858, 0.1461], ["O", 0.6428, 0.9358, 0.158], ["O", 0.5732, 0.362, 0.657], ["O", 0.0111, 0.898, 0.9139], ["O", 0.2112, 0.2276, 0.2888], ["Y", 0.7383, 0.0977, 0.5669], ["O", 0.1922, 0.7637, 0.9719], ["O", 0.478, 0.5471, 0.2523], ["O", 0.428, 0.8065, 0.1579], ["Al", 0.8362, 0.6349, 0.6414], ["Al", 0.1729, 0.2786, 0.652], ["O", 0.031, 0.9054, 0.6635], ["O", 0.4043, 0.3145, 0.1479], ["Al", 0.351, 0.2494, 0.8205], ["O", 0.1105, 0.6286, 0.414], ["O", 0.9673, 0.22, 0.9101], ["O", 0.8315, 0.959, 0.4857], ["O", 0.3053, 0.9463, 0.0283], ["Al", 0.2371, 0.6994, 0.4927], ["Al", 0.9121, 0.6069, 0.1549], ["Y", 0.2757, 0.1565, 0.1262], ["Al", 0.429, 0.5176, 0.4006], ["Al", 0.1605, 0.9336, 0.9645], ["Al", 0.4742, 0.6012, 0.8921], ["O", 0.1079, 0.1366, 0.6386], ["O", 0.5325, 0.7459, 0.9083], ["O", 0.6517, 0.7093, 0.0953], ["Y", 0.5454, 0.1956, 0.3062], ["Al", 0.8196, 0.2306, 0.9553], ["O", 0.6076, 0.5267, 0.863], ["O", 0.6283, 0.9857, 0.7073], ["Al", 0.8952, 0.8517, 0.0033], ["O", 0.9038, 0.9306, 0.1378], ["O", 0.1098, 0.0665, 0.0467], ["O", 0.1966, 0.9741, 0.8187], ["O", 0.6941, 0.3574, 0.3034], ["O", 0.045, 0.3826, 0.6542], ["Al", 0.1653, 0.5687, 0.2778], ["Y", 0.2403, 0.9761, 0.6269], ["O", 0.1834, 0.0286, 0.4398], ["O", 0.193, 0.2639, 0.8149], ["O", 0.9005, 0.7284, 0.5363], ["Y", 0.1056, 0.7633, 0.7799], ["O", 0.2195, 0.777, 0.6228], ["O", 0.5872, 0.1781, 0.1073], ["Y", 0.8607, 0.2284, 0.3048], ["Y", 0.7765, 0.9172, 0.2981], ["O", 0.4457, 0.9274, 0.5447], ["O", 0.908, 0.698, 0.0285], ["O", 0.0419, 0.454, 0.9065], ["O", 0.3301, 0.3749, 0.6745], ["O", 0.8116, 0.269, 0.5214]]}, "structure_after_r2scan": {"lattice_angstrom": [[11.502, 0.204, 0.008], [0.204, 11.337, -0.13], [0.008, -0.13, 11.147]], "sites_fractional": [["O", 0.2823, 0.8059, 0.3868], ["O", 0.8355, 0.0617, 0.7327], ["O", 0.1816, 0.5654, 0.7457], ["O", 0.5449, 0.1505, 0.5308], ["Al", 0.164, 0.9044, 0.3555], ["Al", 0.4899, 0.0396, 0.6462], ["Al", 0.505, 0.2731, 0.0279], ["Al", 0.4581, 0.2831, 0.5964], ["O", 0.1834, 0.3366, 0.047], ["Y", 0.6762, 0.4213, 0.5031], ["O", 0.5871, 0.4076, 0.0763], ["Al", 0.0888, 0.3134, 0.9302], ["Y", 0.4542, 0.8964, 0.3418], ["O", 0.8742, 0.7021, 0.2842], ["Al", 0.6141, 0.3788, 0.8124], ["Y", 0.6424, 0.638, 0.2709], ["Al", 0.9315, 0.3612, 0.5398], ["O", 0.5645, 0.5627, 0.4544], ["O", 0.7763, 0.8589, 0.9005], ["Al", 0.2822, 0.7945, 0.1149], ["O", 0.4121, 0.9514, 0.7631], ["Al", 0.118, 0.1717, 0.3969], ["O", 0.6273, 0.8081, 0.3568], ["Al", 0.6427, 0.0438, 0.0551], ["O", 0.2742, 0.4693, 0.3318], ["O", 0.7884, 0.5168, 0.1718], ["Al", 0.9781, 0.7085, 0.3957], ["Y", 0.5266, 0.7871, 0.6982], ["O", 0.8184, 0.272, 0.1129], ["O", 0.9471, 0.6248, 0.7459], ["O", 0.3741, 0.1544, 0.9414], ["O", 0.4897, 0.3157, 0.8769], ["O", 0.3929, 0.1659, 0.6861], ["Al", 0.0432, 0.5024, 0.7582], ["O", 0.4141, 0.6327, 0.7477], ["O", 0.718, 0.0997, 0.3389], ["O", 0.0489, 0.5451, 0.1793], ["O", 0.4343, 0.347, 0.4408], ["O", 0.0065, 0.2919, 0.4188], ["Al", 0.0376, 0.0016, 0.1634], ["Al", 0.2816, 0.3294, 0.3911], ["Al", 0.3209, 0.5359, 0.6769], ["O", 0.1583, 0.8954, 0.1975], ["Y", 0.7308, 0.6637, 0.9092], ["O", 0.3853, 0.5415, 0.9961], ["O", 0.3335, 0.5815, 0.5227], ["O", 0.2434, 0.6533, 0.1753], ["O", 0.0156, 0.0984, 0.2864], ["Al", 0.4477, 0.4705, 0.1234], ["O", 0.7414, 0.319, 0.8647], ["Al", 0.4008, 0.998, 0.9144], ["Al", 0.5554, 0.8258, 0.0586], ["Y", 0.1837, 0.5499, 0.0134], ["O", 0.4208, 0.0686, 0.2726], ["O", 0.0297, 0.8543, 0.4073], ["O", 0.2157, 0.2726, 0.5158], ["O", 0.5419, 0.9672, 0.9679], ["O", 0.751, 0.0877, 0.9533], ["Al", 0.9429, 0.8821, 0.5424], ["Al", 0.737, 0.9902, 0.8228], ["O", 0.8452, 0.4986, 0.5515], ["Y", 0.011, 0.0565, 0.8004], ["O", 0.7079, 0.6928, 0.699], ["Al", 0.7169, 0.3854, 0.1558], ["O", 0.6518, 0.9272, 0.1508], ["O", 0.5887, 0.3491, 0.6562], ["O", 0.0138, 0.8872, 0.9231], ["O", 0.2177, 0.2304, 0.2945], ["Y", 0.7357, 0.1029, 0.5698], ["O", 0.1976, 0.7564, 0.973], ["O", 0.4717, 0.5491, 0.2535], ["O", 0.4324, 0.8036, 0.1569], ["Al", 0.8384, 0.6389, 0.634], ["Al", 0.1518, 0.2682, 0.6569], ["O", 0.0177, 0.899, 0.6703], ["O", 0.4013, 0.322, 0.1392], ["Al", 0.3555, 0.2601, 0.8154], ["O", 0.1145, 0.6341, 0.4115], ["O", 0.9695, 0.2232, 0.9107], ["O", 0.8285, 0.9605, 0.4861], ["O", 0.3088, 0.9399, 0.0237], ["Al", 0.238, 0.7018, 0.4899], ["Al", 0.9072, 0.6068, 0.1571], ["Y", 0.2687, 0.1715, 0.1182], ["Al", 0.4258, 0.5146, 0.4013], ["Al", 0.1652, 0.9249, 0.9659], ["Al", 0.4753, 0.6064, 0.8889], ["O", 0.103, 0.1268, 0.6517], ["O", 0.5337, 0.7498, 0.9033], ["O", 0.6487, 0.7, 0.0882], ["Y", 0.5466, 0.1919, 0.3123], ["Al", 0.8221, 0.23, 0.9569], ["O", 0.6056, 0.5267, 0.8571], ["O", 0.6271, 0.9888, 0.7082], ["Al", 0.8943, 0.8453, 0.005], ["O", 0.906, 0.9303, 0.1397], ["O", 0.1105, 0.0621, 0.0422], ["O", 0.1882, 0.956, 0.8149], ["O", 0.6879, 0.35, 0.3098], ["O", 0.0329, 0.379, 0.6579], ["Al", 0.1687, 0.568, 0.2748], ["Y", 0.2444, 0.9755, 0.6303], ["O", 0.1853, 0.0321, 0.4399], ["O", 0.1975, 0.2797, 0.8108], ["O", 0.9017, 0.7303, 0.5305], ["Y", 0.1056, 0.7636, 0.7761], ["O", 0.2188, 0.7816, 0.6209], ["O", 0.5873, 0.1753, 0.1118], ["Y", 0.857, 0.2201, 0.3077], ["Y", 0.7751, 0.9079, 0.2987], ["O", 0.4457, 0.9238, 0.5467], ["O", 0.8961, 0.6909, 0.0262], ["O", 0.042, 0.4612, 0.9061], ["O", 0.3584, 0.384, 0.6876], ["O", 0.8118, 0.2691, 0.5194]]}, "run_times": ["r²SCAN and HSE06 on the channel's crystal in our DFT code (8 atoms): 8 s on 16 vCPUs (Intel Xeon).", "melt and quench of the insulator on the channel with PET-MAD, 10 runs (290 atoms): 808 to 1,648 s each on 16 vCPUs (AMD EPYC, Intel Xeon).", "r²SCAN relaxation of the stack in our DFT code, 10 runs (386 atoms): 159 to 420 s each on 16 vCPUs (AMD EPYC, Intel Xeon).", "melt, quench and vibrations of the glass with PET-MAD, on its energy's gradient, 6 runs (115 atoms): 2,266 to 3,329 s each on 4 vCPUs (AMD EPYC, Intel Xeon).", "r²SCAN relaxation of the glass in our DFT code, 6 runs (115 atoms): 130 to 375 s each on 16 vCPUs (Intel Xeon).", "levels of the glass in our DFT code, once with HSE06 and twice with dielectric-dependent PBE0, 6 runs (115 atoms): 246 to 623 s each on 16 vCPUs (Intel Xeon)."]}